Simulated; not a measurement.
{"step": "SiF2I2* → SiFI2* + F*", "face": "CoSi₂(110)", "about": "Part of a network of reactions for the thermal atomic layer deposition of CoSi2 on itself. The slab was cut from the crystal at rev-vdW-DF2's lattice (a = 5.349 Å), and is 7.6 Å thick, with its lowest 60% of atoms held and Co and Si outermost. In rev-vdW-DF2 its surface energy is 16% above that of the lowest face that was tried, (111), at chemical potentials midway between those of the film's equilibria with its two neighbouring solids. In rev-vdW-DF2's tests of this slab with Cl, CO and an adatom, a finer k-mesh than the energies' moved an energy of adsorption by up to 0.03 eV (1.8%), a wider cell (where the site was the same) by 0.02 eV (1.3%), and more held layers by 0.03 eV (1.8%), where the percentages are of those energies' mean size.", "method": "Plane-wave PAW DFT in our DFT code. rev-vdW-DF2 made the structures and vibrations, from starts that learned potentials proposed, and r²SCAN+rVV10, optB88-vdW and RPBE are single points on those structures. optB88-vdW is close kin to rev-vdW-DF2, so their agreement shows little, and RPBE has no dispersion, so it binds large fragments too weakly. A star marks what is adsorbed. Each fragment is alone in its cell on a clean face, where a film that grows is crowded and rough. Energies are electronic, with no zero-point energy unless they say so. The slab is Co30Si60, with its lowest 54 atoms held, in a cell of 1.21 nm² by 25 Å, with a dipole correction. Its k-mesh is 2×2 shifted for structures and 3×3 shifted for energies, which are extrapolated from a Gaussian smearing of 0.2 eV. Each energy had a search for lower electronic states. rev-vdW-DF2's also tested for a magnet, and the other methods have spin only where it found one. Wavenumbers are with the slab held still, so by the reduced mass the stretch of a bond to one of its atoms is too low, by up to about half where that atom is much the lighter. Reactants and products are each at their lowest found, and apart, from runs that aren't among those timed here. For a metal complex that any cycle doses, a whole silane, H2, O2, O3 and N2O, that is only among the forms in which it lands from the gas. Free molecules and solids were relaxed in rev-vdW-DF2 too, in cells and meshes of their own, and each method has one cutoff for them and the slab. Atoms count as bonded within 1.22 times the sum of their covalent radii plus 0.1 Å, and hollows of different stacking aren't told apart.", "search": "The learned potential PET-MAD began 36 scans and 80 guesses with the bonds half made, and refined the lowest. Another learned potential climbed from 32 copies of the lowest tops. DFT tried 4 of the lowest paths, and a lower one may exist. Moves between sites and conformers are taken to be faster than the step. One calculator jumped between all these structures, which is the likely cause of any warning on its trajectory's energy.", "known_errors": ["Against 15 barriers of small molecules on Ru, Rh, Ir and NiAl, derived from measurements (three are those of functionals that match molecular beams, one of them RPBE), the mean absolute error was 0.41 eV (46% of the mean size) in rev-vdW-DF2, 0.50 (55%) in r²SCAN+rVV10, 0.35 (39%) in optB88-vdW and 0.16 (18%) in RPBE. On average rev-vdW-DF2 put the 7 from the gas 0.56 eV (77%) too low, the 5 splittings on the surface 0.29 eV (31%) too low and the 3 recombinations 0.28 eV (22%) too high. In rev-vdW-DF2, 29 differences between them of over 0.2 eV (0.87 on average) were 58% off, and 86% had the right sign. So rev-vdW-DF2 missed our pass mark (0.2 eV and 25%, with differences under 50% off and 85% right in sign). RPBE met it. Trends between faces are barely tested. No measured case had a halogen, a precursor or a large ligand, or was on Mo or a silicide.", "A random 162 steps were searched again on PET-MAD alone, about three times as hard and from another seed. In rev-vdW-DF2 its top was over 0.1 eV lower (about 14% of a typical barrier) in 24, and that much higher in 11. Only 10 of the lower ones were converged saddles that lead to the products, and those were at most 0.5 eV lower.", "As a test of the program alone, VASP made r²SCAN+rVV10 single points on the same structures for 1099 steps of smaller fragments without spin. Its barriers differed from our DFT code's by a mean 0.004 eV (0.6% of their mean size), and by at most 0.03."], "outcome": "On the lowest proposed path DFT couldn't converge this step's saddle, so the barrier is only an estimate, which may be too high or too low. The top is no stationary point: DFT relaxed it with its reacting coordinates held where PET-MAD's path was highest, and with springs on any other bond within the adsorbate that was about to part. ", "reaction_energy_eV": {"rev-vdW-DF2": -0.82, "r²SCAN+rVV10": -0.9, "optB88-vdW": -0.74, "RPBE": -0.58, "range": "0.32 eV, 42% of their mean size (0.16 eV without RPBE)", "signs": "agree"}, "in_rev-vdW-DF2": {"apart": {"SiF2I2*": "I to 1 Co (×2)", "F*": "F to 1 Si", "SiFI2*": "Si to 1 Co and 1 Si; I to 1 Co"}, "at_the_top": {"bonds_to_the_slab_Å": {"I4–Co(s)": [2.74], "I5–Co(s)": [2.74]}, "own_bonds_Å": {"F1–Si2": 1.61, "Si2–F3": 1.59, "Si2–I4": 2.46, "Si2–I5": 2.46}, "bader_charge_e": 0.1, "bader_charges_e": {"F1": -0.85, "Si2": 2.46, "F3": -0.84, "I4": -0.33, "I5": -0.33}, "work_function_eV": {"clean": 5.09, "with_it": 4.57}, "d_band_centre_of_the_bonded_atoms_when_clean_eV": -1.17, "largest_move_of_a_slab_atom_Å": 0.12, "wavenumbers_cm-1": "24 26 35 55 60 61 88 150 166 186 191 341 414 795 896", "structure_Å": "F1 0.00 0.00 3.00; Si2 -1.43 -0.48 3.57; F3 -1.33 -0.45 5.15; I4 -1.90 -2.79 2.84; I5 -3.21 1.06 2.84; Co(s) -1.86 -2.61 0.11; Co(s) -3.10 0.92 0.11"}}, "notes": ["SiF2I2* is taken as it lands from the gas, with no full bond from its Si to the slab. A form with one may be much lower, and may be the one in which it lands on another face.", "In RPBE the reactant lies above the free molecule at this structure, so that method's rates here mean little."], "run_times": ["a search for a fragment's poses with the learned potential PET-MAD (95 atoms): 1,267 s on 16 vCPUs (Intel Xeon).", "a search for a step's saddles with the learned potential PET-MAD (95 atoms): 3,945 s on 16 vCPUs (AMD EPYC).", "rev-vdW-DF2 search for a saddle and its ends in our DFT code, with the learned potential PET-MAD choosing the steps (95 atoms): 9,586 s on 16 vCPUs (Intel Xeon).", "rev-vdW-DF2 relaxation of a slab in our DFT code (90 atoms): 25 s on 16 vCPUs (AMD EPYC).", "rev-vdW-DF2 single point on a slab in our DFT code, with a search for lower electronic states, 3 runs (90 to 95 atoms): 59 to 470 s each on 16 vCPUs (AMD EPYC, Intel Xeon).", "r²SCAN+rVV10 single point on a slab in our DFT code, with a search for lower electronic states, 2 runs (90 to 95 atoms): 132 to 139 s each on 16 vCPUs (AMD EPYC).", "optB88-vdW single point on a slab in our DFT code, with a search for lower electronic states, 2 runs (90 to 95 atoms): 107 to 154 s each on 16 vCPUs (Intel Xeon).", "RPBE single point on a slab in our DFT code, with a search for lower electronic states, 2 runs (90 to 95 atoms): 27 to 38 s each on 16 vCPUs (AMD EPYC).", "searches for saddles and their ends with a learned potential, and not DFT (95 atoms): 6 s on one shared H100.", "rev-vdW-DF2 force constants of an adsorbate by finite differences in our DFT code (95 atoms): 763 s on 16 vCPUs (Intel Xeon)."]}